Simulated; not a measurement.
{"formula": "Sr2AuBi", "space_group": "Fm-3m", "property": "band gap", "method": {"name": "HSE06, without phonons or spin–orbit coupling, but for the values that name the coupling", "program": "dft", "known_error": "In our tests on 56 compounds of Tl, Pb or Bi, HSE06 without spin–orbit coupling missed the measured gap by 0.5 eV on average, and was usually too wide."}, "notes": ["HSE06's band edges were sought on its k-mesh, at points where the ground state's bands lie at or near their edges, and where its own levels pointed to a narrower gap. So a place that symmetry doesn't fix is usually taken from those bands, and is only rough.", "The change that spin–orbit coupling makes to the gap is from HSE06 made self-consistent with it.", "In our tests on 16 gaps under 4 eV, HSE06 with the coupling was 0.2 eV narrower than measured on average, and it can be 1 eV narrower in an ionic crystal.", "Coordinates of k are in the reciprocal axes of the conventional cell."], "structure": {"cell": {"a": 7.91}, "sites": [["Sr", "8c", 0.25, 0.25, 0.25], ["Au", "4a", 0, 0, 0], ["Bi", "4b", 0.5, 0.5, 0.5]], "relaxed_in": "r²SCAN+rVV10", "starting_structure": "a calculated one from the Materials Project"}, "values": {"band_gap_eV": 0.65, "gap_type": "indirect, but nearly direct", "valence_top_at": "L", "conduction_bottom_at": "near k = (0.4, 0, 0)", "least_direct_gap_eV": 0.67, "least_direct_gap_at": "L", "band_gap_with_spin_orbit_eV": 0.39, "gap_type_with_spin_orbit": "direct, or nearly so", "least_direct_gap_with_spin_orbit_eV": 0.39}, "ground_state": {"method": "r²SCAN+rVV10", "program": "dft", "energy_above_hull_meV_per_atom": 39, "band_gap_eV": 0.62, "band_gap_with_spin_orbit_eV": 0.42, "magnetic_order": "none"}, "notes_on_the_results": {"notes": ["The coupling changes the ground state's gap by at most a third, and on average narrows its direct gaps by under a third of the least one, so the bands are taken not to be inverted by it."]}, "run_times": {"this_property": ["HSE06 single point with band energies (4 atoms, 5×5×5 k-mesh, bands at 4 k-points): 9 s on 16 vCPUs (AMD EPYC).", "HSE06+SOC single point with band energies (4 atoms, 5×5×5 k-mesh, bands at 1 k-point): 62 s on 16 vCPUs (AMD EPYC).", "Together these used 19 vCPU-minutes."]}}